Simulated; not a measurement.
{"formula": "Mn2Sn3O8", "space_group": "C2/m", "property": "band gap", "method": {"name": "HSE06, without phonons or spin–orbit coupling, but for the values that name the coupling", "program": "dft", "known_error": "In our tests on eight chalcogenides of divalent manganese, HSE06 missed the measured gap by 0.3 eV on average, and was about 1 eV too narrow in the one oxide."}, "notes": ["Whether the gap is direct is judged in the zone of the magnetic cell, which is twice as large as the crystal's primitive cell and folds its bands.", "That is with the moments along c, and is only an estimate, since a magnet's band edges may be other states in the two methods.", "The remaining notes are on the crystal's structure and ground state.", "r²SCAN+U can choose the wrong magnetic order, or give one to a crystal that really has none."], "structure": {"cell": {"a": 10.344, "b": 6.214, "c": 5.384, "beta": 102.25}, "sites": [["Mn", "4i", 0.2951, 0, 0.9089], ["Sn", "2a", 0, 0, 0], ["Sn", "4h", 0, 0.257, 0.5], ["O", "4i", 0.1016, 0, 0.3716], ["O", "4i", 0.3953, 0, 0.6162], ["O", "8j", 0.1187, 0.2252, 0.8676]], "relaxed_in": "r²SCAN+U (U = 1.7 eV on Mn)", "starting_structure": "a calculated one from the Alexandria database"}, "values": {"band_gap_eV": 2.13, "gap_type": "direct", "least_direct_gap_eV": 2.13, "band_gap_with_spin_orbit_eV": 2.13, "sizes_of_the_largest_moments_within_atomic_spheres_μB": {"Mn": 4.16}}, "ground_state": {"method": "r²SCAN+U", "program": "dft", "energy_above_hull_meV_per_atom": 57, "band_gap_eV": 1.19, "band_gap_with_spin_orbit_eV": 1.19, "magnetic_order": "antiferromagnetic"}, "notes_on_the_results": {"notes": ["Spin–orbit coupling doesn't change the gap in r²SCAN+U on this structure, and so is taken not to change HSE06's."]}, "run_times": {"this_property": ["HSE06 single point (26 atoms, 24 k-points, spin-polarised): 21 s on 16 vCPUs (AMD EPYC)."]}}